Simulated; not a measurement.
{"formula": "Ca2Pt4CuSn3", "space_group": "P-4m2", "property": "Bader charges", "method": {"name": "r²SCAN, with Bader's analysis of the density", "program": "our DFT code", "known_error": "In our tests on over 100 crystals, our DFT code's and VASP's mean charges of an element differed by 0.01 e in the median, and by about 0.3 e at most, in perchlorates, where our DFT code's match a calculation with all the electrons."}, "notes": ["Sites are numbered by element in the order of the structure's list, and are given only where an element's atoms differ by 0.05 e or more.", "A Bader charge is not an oxidation state: in a salt it's usually smaller, and in an alloy it also counts how the atoms share the space.", "Our own script averages the atoms' charges, and gives any maximum of the density on a bond between two like atoms of a non-metal or metalloid to those atoms.", "Electrons between the atoms, as in an electride, count as an atom's unless the density has a maximum there.", "The values leave out spin–orbit coupling."], "values": {"mean_charges_e": {"Ca": 1.45, "Pt": -1.14, "Cu": 0.1, "Sn": 0.52}, "charges_of_unlike_sites_e": {"Pt1": -0.86, "Pt2": -0.86, "Pt3": -1.43, "Sn1": 0.56, "Sn2": 0.51}, "mean_basin_volumes_Å3": {"Ca": 14.1, "Pt": 25.7, "Cu": 14.6, "Sn": 20.7}}, "structure": {"cell": {"a": 4.217, "c": 11.666}, "sites": [["Ca", "2g", 0, 0.5, 0.2682], ["Pt", "1a", 0, 0, 0], ["Pt", "1b", 0.5, 0.5, 0], ["Pt", "2g", 0, 0.5, 0.6382], ["Cu", "1c", 0.5, 0.5, 0.5], ["Sn", "1d", 0, 0, 0.5], ["Sn", "2g", 0, 0.5, 0.8611]], "relaxed_in": "r²SCAN", "starting_structure": "a calculated one from the Alexandria database"}, "ground_state": {"method": "r²SCAN", "program": "our DFT code", "energy_above_hull_meV_per_atom": 69, "magnetic_order": "none"}, "run_times": {"this_property": ["Our DFT code, r²SCAN single point with Bader charges (10 atoms, 432 k-points): 73 s on 4 vCPUs (Intel Xeon)."]}}